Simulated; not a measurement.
{"formula": "RbPt2S3", "space_group": "R-3m", "property": "electric field gradients and quadrupole couplings", "method": {"name": "r²SCAN", "program": "dft", "known_error": "In our tests on 74 crystals, 83 quadrupole couplings of various elements lay typically 10% from the measured ones, and within 25% four times in five, though small ones can be far off."}, "notes": ["The gradients are for atoms at rest. Vzz is the tensor's principal value of largest size. A coupling is the size of eQVzz/h, for the isotope's tabulated quadrupole moment Q (Stone, IAEA, INDC(NDS)-0833, 2021). A site's number counts its element's sites in the structure's order.", "Spin–orbit coupling is left out, which can move the gradients at and beside Pt. In our tests it moved some heavy elements' by next to nothing, and Bi's in Bi₂Se₃ by over half.", "The remaining notes are on the crystal's structure and ground state.", "The gap in r²SCAN is typically 20 to 30% too narrow, by our tests.", "With spin–orbit coupling a gap in r²SCAN is usually too narrow, so it needn't be nearer the real one than the gap without."], "caution": "Some of these results are doubtful; see the notes after them.", "structure": {"cell": {"a": 7.096, "c": 20.192}, "sites": [["Rb", "6c", 0, 0, 0.194], ["Pt", "3a", 0, 0, 0], ["Pt", "9e", 0.5, 0, 0], ["S", "18h", 0.1628, 0.8372, 0.6086]], "relaxed_in": "r²SCAN", "starting_structure": "a calculated one from the Materials Cloud three-dimensional crystals database, as copied in the data set Massive Atomic Diversity"}, "values": {"sites": {"Rb": {"Vzz_1e21_V_per_m2": -4.87, "asymmetry": 0.0, "Vzz_axis": "along c", "isotope": "87Rb", "quadrupole_coupling_size_MHz": 15.7, "highest_NQR_line_MHz": 7.86}, "Pt1": {"Vzz_1e21_V_per_m2": null}, "Pt2": {"Vzz_1e21_V_per_m2": null}, "S": {"Vzz_1e21_V_per_m2": -6.4, "asymmetry": 0.37, "isotope": "33S", "quadrupole_coupling_size_MHz": 10.7, "highest_NQR_line_MHz": 5.49}}}, "ground_state": {"method": "r²SCAN", "program": "dft", "energy_above_hull_meV_per_atom": 0, "magnetic_order": "none"}, "notes_on_the_results": {"notes": ["In 10²¹ V/m², Vzz comes out as +10.4 (asymmetry 0.00) at Pt1 and +16.2 (asymmetry 0.51) at Pt2. That isn't given as a value, since it's what is left of large parts that cancel, on which our codes have disagreed."]}, "run_times": {"this_property": ["r²SCAN single point with electric field gradients (12 atoms, 162 k-points): 13 s on 4 vCPUs (AMD EPYC)."]}}